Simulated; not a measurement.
{"property": "adsorption energy", "adsorbate": "Cl2", "adsorbate_name": "chlorine", "adsorbate_formula": "Cl2", "surface": "bare bixbyite Y₂O₃(111)", "series": ["Adsorption of chlorinating gases on bare bixbyite Y₂O₃(111), changing the gas", "Adsorption of Cl2 on bare oxides, changing the oxide", "Adsorption of Cl2 on bixbyite Y₂O₃(111), changing how the surface is ended"], "definition": "The energy of the slab with one adsorbate, less those of the relaxed clean slab and the free adsorbate, so that a negative one means binding. It has no zero-point, thermal or spin–orbit term.", "method": "Plane-wave PAW DFT, with a dipole correction and Gaussian smearing of 0.01 eV, extrapolated to none. r²SCAN+rVV10 relaxed the slabs at a cutoff of 570 eV with the Γ point. rev-vdW-DF2, RPBE-D3, HSE06-D3 and ωB97M-V are self-consistent single points on those structures, at 510 eV (570 for ωB97M-V). D3 is the dftd3 library's, with zero damping for RPBE and Becke–Johnson damping for HSE06. The free adsorbate is in a box, at Γ. The DFT code's cutoffs are the middle of a smooth edge, and its single points have its search for lower electronic states. The slab's runs have no spin, and that with the adsorbate was tested for a magnetic state.", "slab": "The slab was cut from the bulk crystal, with 3 trilayers, of which the lowest is held. Its back is bare and relaxed. Its cell has 72 O and 48 Y, and one adsorbate on one side, which is 0.52 per nm².", "search": "The learned potential PET-MAD with D3 proposed poses from 80 starts and 24 further moves, and a second search proposed other sites for a product. DFT took a few steps in 17 trials, and went on to relax 13. The search was for the whole molecule, and didn't look for its reactions, whose products may lie much lower. Whichever whole structure was lowest was relaxed further, with a tolerance of 0.005 eV/Å, and 1 that then reacted was dropped, with any similar ones. Starts were put in contact, so a barrier may lie between the gas and a structure here.", "known_errors": "Against 25 measured energies of small molecules on bare MgO, TiO₂ and ZnO, r²SCAN+rVV10 passed our check. It missed them by 0.12 eV on average (20% of their mean), always binding too strongly, and changes between like cases by 0.08 eV (23%). The other methods' errors in the energies were 9% in rev-vdW-DF2, 17% in RPBE-D3, 24% in HSE06-D3 and 19% in ωB97M-V. None of those adsorbates split or took the slab's atoms, so this case counts as unchecked. In 76 adsorptions of molecules on silicon and, less often, its oxide and nitride, mostly weak ones, the mean differences from our values corrected to CCSD(T) were 8% (0.05 eV) for r²SCAN+rVV10, 10% for rev-vdW-DF2, 12% for ωB97M-V, 15% for RPBE-D3 and 17% for HSE06-D3. In 70 random cases, two searches that were at least as thorough as this one differed by over 0.05 eV in five (by up to 1.2 eV, or about 50%), and in a sixth only one of them found a minimum with the molecule whole. So a lower structure is missed in a few per cent or more. In 25 cases, 1.3 to 2 times the area moved the energy by 0.02 eV on average (1%), and 0.19 at most. In 27 cases on nine crystalline faces, a slab half as thick again moved it by 0.01 eV on average (1%) and 0.08 at most, but on rutile TiO₂(110) the thickness moved it by up to 0.3 eV (12%).", "outcome": "Each start reacted when DFT relaxed it, or ended in or near a structure that reacted when it was relaxed further, so there is no value for the whole adsorbate. The rest is for the lowest product of those starts or of the same at other sites, which needn't be the lowest that there is.", "energy_of_that_product_eV": {"r²SCAN+rVV10": -2.86, "rev-vdW-DF2": -2.53, "RPBE-D3": -2.35, "HSE06-D3": -2.9, "ωB97M-V": -2.95}, "agreement": "The 5 functionals agree on the sign. They span 0.60 eV, or 21% of r²SCAN+rVV10's value.", "in_r²SCAN+rVV10": {"geometry": {"about": "A bond here is a distance within 0.4 Å of the sum of two covalent radii, or 0.3 Å with H.", "binding": "It is split into Cl (bonded to the surface's Y) and Cl (bonded to the surface's O). Within the adsorbate 1 Cl–Cl bond opened.", "bonds_to_the_surface": {"adsorbate Cl to surface Y (which had bonds to 5 O)": {"ang": [2.85, 2.91, 3.01], "bond_index_ICOBI": [0.33, 0.31, 0.25]}, "adsorbate Cl to surface O (which had bonds to 3 Y)": {"ang": [1.69], "bond_index_ICOBI": [0.95]}}, "height_of_its_lowest_Cl_over_the_outermost_O_ang": 0.83, "largest_move_in_the_slab_but_for_H_ang": {"Y": 0.22}, "shortest_distance_to_its_periodic_images_ang": 11.18}, "rVV10's_term_within_the_whole_eV": -0.24, "bader_charges_e": {"net_on_the_adsorbate's_atoms": -0.67, "at_its_closest_bonds_before_and_after": {"surface O (which had bonds to 3 Y)": [-1.44, -0.98], "adsorbate Cl": [0.0, -0.81], "surface Y (which had bonds to 5 O)": [2.18, 2.21]}}, "dipole_of_the_free_adsorbate_debye": 0.0, "shift_of_the_vacuum_level_on_adsorption_eV": 0.23, "other_relaxed_structures": [{"binding": "It is split into Cl (bonded to the surface's Y) and Cl (bonded to the surface's O). Within the adsorbate 1 Cl–Cl bond opened.", "energy_from_the_same_zero_eV": -2.73}], "structure": {"about": "In Å, from the slab's nearest atom, with z along the outward normal.", "cell_ang": [[14.966, 0.0, 0.0], [-7.483, 12.961, 0.0], [0.0, 0.0, 25.0]], "adsorbate": ["Cl 1.80 3.25 0.69", "Cl -0.41 0.10 1.64"], "nearest_atoms_of_the_slab": ["O 0.00 0.00 0.00", "Y 2.00 0.96 -0.98", "Y 3.75 4.42 -1.12", "Y -0.22 4.19 -1.33", "O 1.66 5.34 -1.69", "O 3.45 2.27 -1.91", "O 0.32 2.09 -1.98", "Y -1.69 1.09 -1.33", "Y 0.04 -2.17 -1.04", "O -3.57 0.27 -0.53"]}}, "orbital_levels_from_the_vacuum_eV": {"about": "A thin slab's edges differ from a thick crystal's, and may be those of either face. An empty level within 1.2 eV of the vacuum is left out.", "r²SCAN+rVV10": {"clean_slab_over_the_whole_zone": {"highest_filled": -5.7, "lowest_empty": -2.19}, "free_adsorbate": {"highest_filled": -7.58, "lowest_empty": -4.12}, "with_the_adsorbate_on_the_mesh": {"highest_filled": -5.93, "lowest_empty": -2.76, "shares_of_those_on_the_adsorbate": [0.0, 0.56]}}, "HSE06": {"clean_slab_over_the_whole_zone": {"highest_filled": -6.37, "lowest_empty": -1.99}, "free_adsorbate": {"highest_filled": -8.32, "lowest_empty": -3.57}, "with_the_adsorbate_on_the_mesh": {"highest_filled": -6.59, "lowest_empty": -2.2, "shares_of_those_on_the_adsorbate": [0.0, 0.09]}}}, "runs_below": "They are those on the slab with its adsorbate, and any that ran out of memory. The references' had like inputs, and are left out with their warnings. The first steps were stopped after six on purpose, which the DFT code can call a failure.", "run_times": ["search for poses with the learned potential PET-MAD-S 1.6.0 and D3 (122 atoms): 941 s on 16 vCPUs (AMD EPYC).", "r²SCAN+rVV10 first steps from several poses in the DFT code, 6 runs (122 atoms): 179 to 1,572 s each on 8 vCPUs (AMD EPYC, Intel Xeon).", "r²SCAN+rVV10 relaxation, 12 runs (122 atoms): 42 to 775 s each on 8 vCPUs (AMD EPYC, Intel Xeon).", "relaxations with a learned potential, and not DFT (122 atoms): 27 s on one shared H100.", "r²SCAN+rVV10 forces at displaced structures, for vibrations, in the DFT code (122 atoms): 1,362 s on 8 vCPUs (Intel Xeon).", "run in the DFT code that needed more memory, 5 runs: 155 to 782 s each on 8 vCPUs (AMD EPYC, Intel Xeon).", "r²SCAN+rVV10 single point, 4 runs (122 atoms): 119 to 346 s each on 16 vCPUs (AMD EPYC, Intel Xeon).", "rev-vdW-DF2 and RPBE single points (122 atoms): 97 s on 8 vCPUs (Intel Xeon).", "HSE06 single point (122 atoms): 597 s on 8 vCPUs (AMD EPYC).", "ωB97M-V single point (122 atoms): 1,024 s on 16 vCPUs (AMD EPYC)."]}